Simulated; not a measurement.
{"material": "amorphous Si₃₀Te₇₀ oxide", "family": "optical oxide films and glasses", "design": {"base": "Te", "second": "Si", "second_percent": 30, "third": null, "third_percent": 0, "fourth": null, "fourth_percent": 0}, "nominal_atomic_percent": {"O": 66.67, "Si": 10.0, "Te": 23.33}, "method": "One cell of this glass, which learned potentials quenched from the melt and DFT then relaxed. One cell's values scatter about the glass's. Springs kept the hot anions from pairing. So fast a quench leaves more disorder than a real glass has, and the composition may really crystallise or unmix. VASP then calculated the cells in r²SCAN+rVV10 at one k-point, without spin. A cell counts as relaxed if no force is over 0.15 eV/Å. A learned potential proposes how the ions follow a strain or a field, and directions in which it slides are pinned. That can leave one cell's modulus a fifth too high. The moduli are Voigt's averages, an upper bound. Neighbours are counted within 1.32 times the cation's usual distance to its three nearest anions, and their means are over the cations. The mean bond length averages each kind of bond's median. The formation energy is from the elements' crystals and molecules, whose runs had their own cutoff and k-meshes, with no correction. The electrons' responses are plain r²SCAN's. The spectrum is of independent electrons on a finer mesh, with the empty bands raised by HSE06's shift. Tauc's line is fitted where α is 30,000 to 200,000 per cm, and no gap is given where it ends well below the cells' lowest transitions. The index is at 633 nm, from ε∞ in a finite field, with that spectrum's dispersion.", "check_against_measurements": {"summary": "Against measurements on dense films and bulk glasses of oxides and oxynitrides, this method's mean error, and its root-mean-square error in a change, were: density 1% low and 5% (45 cases); Young's modulus 18% low and 21% (29 cases); index 1% high and 3% (34 cases); dielectric constant κ 3% low and 37% (76 cases); Tauc gap 13% low and 23% (31 cases, and 1 with no value). Over amorphous materials of all sorts, they were 1% high and 2% for 50 bond lengths, and 1% high and 13% for 53 coordination numbers. No formation energy or thermal conductivity was compared.", "properties": {"density": {"bar": "met", "least_change_taken_as_resolved": "12%"}, "Young's modulus": {"bar": "missed, with an error in a change of 21% (23% among films), against a bar of 11% and 64% for predicting no change", "least_change_taken_as_resolved": "26%"}, "refractive index": {"bar": "missed, with an error in a change of 4.1% among films, against a bar of 3.5% and 19% for predicting no change", "least_change_taken_as_resolved": "7%"}, "dielectric constant κ": {"bar": "missed, with an error in a change of 37% (45% among films), against a bar of 15% and 90% for predicting no change", "least_change_taken_as_resolved": "57%"}, "Tauc gap": {"bar": "missed, with an error in a change of 23%, against a bar of 9% and 39% for predicting no change", "least_change_taken_as_resolved": "26%"}, "mean bond length": {"bar": "missed, with an error in a change of 2.7% among films, against a bar of 2% and 22% for predicting no change", "least_change_taken_as_resolved": "4%"}, "mean coordination number": {"bar": "missed, with an error in a change of 13% (15% among films), against a bar of 10% and 69% for predicting no change", "least_change_taken_as_resolved": "17%"}}}, "atoms_in_the_cell": {"O": 68, "Si": 10, "Te": 24}, "density_g_per_cm3": 4.79, "youngs_modulus_gpa": 53.742, "mean_coordination": 4.147, "mean_bond_length_angstrom": 1.876, "formation_energy_ev_per_atom": -1.614, "bulk_modulus_gpa": 35.926, "shear_modulus_gpa": 21.485, "failures": [], "structure_from_the_learned_potential": {"cubic_cell_side_angstrom": 11.417, "positions_angstrom": {"O": [[1.722, 1.928, 8.318], [6.46, 10.524, 10.451], [9.597, 8.203, 4.284], [3.871, 7.89, 6.158], [0.53, 4.383, 5.557], [6.534, 10.773, 7.637], [0.339, 10.155, 1.063], [10.129, 10.262, 10.383], [7.105, 11.288, 5.063], [9.997, 11.2, 4.81], [1.259, 7.183, 4.862], [4.777, 10.32, 5.727], [10.726, 2.727, 7.735], [5.226, 6.424, 7.659], [8.957, 3.724, 2.769], [5.574, 4.201, 6.239], [10.306, 5.938, 0.623], [5.67, 4.891, 3.318], [4.345, 7.439, 10.144], [9.679, 8.551, 0.992], [3.913, 10.584, 10.528], [1.128, 1.213, 0.541], [2.17, 7.905, 8.885], [7.006, 1.679, 10.999], [6.78, 8.149, 9.048], [9.404, 5.314, 4.839], [3.081, 5.193, 6.349], [11.024, 9.06, 6.132], [9.308, 1.049, 1.68], [9.192, 4.849, 9.908], [10.87, 11.409, 8.089], [8.194, 4.836, 7.106], [4.603, 5.109, 0.486], [7.325, 6.764, 11.297], [1.978, 10.957, 2.89], [9.139, 9.516, 8.05], [5.281, 0.468, 1.028], [0.242, 3.009, 10.215], [7.618, 2.971, 5.185], [5.116, 9.299, 1.043], [10.36, 2.472, 4.663], [1.558, 10.553, 9.531], [6.382, 4.475, 9.864], [1.52, 2.054, 3.095], [2.08, 6.17, 11.192], [4.651, 2.506, 10.88], [3.792, 2.999, 4.358], [4.737, 2.906, 8.361], [2.642, 0.793, 5.467], [2.182, 3.695, 0.395], [6.919, 2.741, 1.657], [8.576, 0.541, 9.215], [3.416, 7.382, 1.567], [0.312, 8.151, 10.807], [9.148, 7.166, 6.748], [3.752, 0.467, 8.102], [5.389, 1.414, 6.277], [2.144, 9.867, 6.899], [6.973, 6.521, 5.43], [1.194, 4.55, 8.281], [9.412, 7.381, 9.707], [11.068, 3.216, 1.339], [4.483, 8.745, 3.603], [8.969, 1.281, 6.481], [4.585, 2.679, 1.893], [11.186, 7.081, 2.653], [6.007, 7.211, 2.248], [8.492, 6.579, 2.361]], "Si": [[0.614, 3.093, 8.637], [8.401, 5.966, 5.922], [5.973, 11.273, 6.227], [10.795, 9.316, 0.083], [9.619, 10.748, 8.938], [9.868, 7.104, 1.692], [0.817, 2.828, 0.322], [5.215, 10.58, 0.11], [5.718, 2.035, 0.689], [4.718, 8.174, 2.126]], "Te": [[10.9, 1.22, 6.495], [0.925, 9.291, 8.134], [7.1, 3.27, 6.945], [8.575, 1.084, 4.494], [3.103, 1.19, 3.632], [6.944, 5.76, 1.537], [8.969, 2.743, 1.072], [3.598, 2.077, 6.873], [4.55, 4.137, 9.866], [2.756, 0.59, 9.746], [1.305, 5.728, 6.593], [0.062, 8.431, 4.082], [5.017, 8.206, 8.484], [4.983, 6.026, 5.726], [7.704, 6.271, 9.474], [6.697, 0.675, 9.347], [3.308, 9.313, 5.104], [5.606, 3.035, 3.496], [9.084, 9.022, 6.114], [10.596, 4.188, 3.856], [2.529, 8.027, 10.84], [0.41, 0.377, 2.18], [10.676, 6.04, 10.183], [2.944, 5.281, 1.322]]}}, "structure_relaxed_by_dft": {"cubic_cell_side_angstrom": 11.538, "positions_angstrom": {"O": [[1.75, 1.946, 8.432], [6.529, 10.627, 10.548], [9.714, 8.294, 4.395], [4.047, 7.981, 6.12], [0.448, 4.465, 5.669], [6.569, 10.869, 7.734], [0.407, 10.292, 1.01], [10.301, 10.351, 10.457], [7.216, 11.468, 5.195], [10.113, 11.388, 4.99], [1.197, 7.213, 4.959], [4.89, 10.433, 5.713], [10.843, 2.721, 7.904], [5.202, 6.459, 7.757], [9.04, 3.801, 2.803], [5.594, 4.227, 6.372], [10.427, 6.068, 0.644], [5.745, 4.936, 3.309], [4.364, 7.517, 10.223], [9.839, 8.684, 0.994], [3.98, 10.725, 10.578], [1.16, 1.272, 0.57], [2.187, 7.992, 8.993], [7.102, 1.656, 11.09], [6.802, 8.181, 9.141], [9.396, 5.381, 4.885], [3.033, 5.285, 6.408], [11.115, 9.101, 6.252], [9.438, 1.133, 1.738], [9.267, 4.942, 10.084], [10.943, 11.515, 8.143], [8.229, 4.872, 7.179], [4.647, 5.155, 0.474], [7.338, 6.774, 11.397], [2.077, 11.079, 2.841], [9.266, 9.561, 8.155], [5.348, 0.474, 0.981], [0.306, 3.07, 10.348], [7.635, 2.973, 5.282], [5.14, 9.413, 0.996], [10.417, 2.565, 4.75], [1.606, 10.676, 9.558], [6.426, 4.507, 9.866], [1.564, 2.028, 3.153], [2.126, 6.244, 11.292], [4.759, 2.554, 10.98], [3.885, 3.021, 4.341], [4.712, 2.872, 8.474], [2.727, 0.778, 5.487], [2.212, 3.753, 0.441], [7.013, 2.785, 1.62], [8.649, 0.453, 9.323], [3.486, 7.464, 1.533], [0.323, 8.224, 10.91], [9.176, 7.227, 6.819], [3.728, 0.441, 8.139], [5.42, 1.407, 6.388], [2.183, 9.829, 6.924], [6.962, 6.571, 5.546], [1.198, 4.573, 8.354], [9.459, 7.454, 9.865], [11.189, 3.299, 1.353], [4.553, 8.876, 3.561], [9.065, 1.382, 6.594], [4.68, 2.672, 1.888], [11.273, 7.215, 2.718], [6.085, 7.322, 2.211], [8.58, 6.729, 2.348]], "Si": [[0.638, 3.114, 8.757], [8.412, 6.021, 6.003], [6.044, 11.398, 6.316], [10.961, 9.429, 0.066], [9.727, 10.817, 9.025], [9.989, 7.238, 1.717], [0.833, 2.892, 0.354], [5.267, 10.7, 0.067], [5.818, 2.045, 0.666], [4.781, 8.277, 2.084]], "Te": [[10.984, 1.248, 6.621], [0.972, 9.376, 8.197], [7.139, 3.308, 7.031], [8.684, 1.12, 4.624], [3.178, 1.219, 3.665], [7.044, 5.86, 1.577], [9.094, 2.804, 1.116], [3.631, 2.05, 6.957], [4.607, 4.144, 9.94], [2.792, 0.583, 9.812], [1.257, 5.775, 6.705], [0.059, 8.499, 4.195], [5.054, 8.246, 8.57], [4.981, 6.041, 5.839], [7.779, 6.31, 9.594], [6.792, 0.652, 9.457], [3.453, 9.405, 5.095], [5.685, 3.081, 3.467], [9.188, 9.079, 6.222], [10.633, 4.262, 3.951], [2.551, 8.093, 10.931], [0.503, 0.361, 2.183], [10.747, 6.143, 10.325], [2.996, 5.352, 1.296]]}}, "run_times": ["melt and quench on the learned potential PET-MAD-S 1.6 (with VASP's single points, to correct its pressure), 6 runs (99 to 102 atoms): 5,540 to 8,357 s each on 4 vCPUs (AMD EPYC).", "r²SCAN+rVV10 relaxation in VASP, 6 runs (99 to 102 atoms): 455 to 851 s each on 16 vCPUs (AMD EPYC).", "r²SCAN response to a field in VASP, 4 runs (99 to 102 atoms): 1,067 to 2,328 s each on 16 vCPUs (AMD EPYC, Intel Xeon).", "r²SCAN+rVV10 force constants in VASP, 4 runs (99 to 102 atoms): 450 to 661 s each on 16 vCPUs (AMD EPYC, Intel Xeon).", "r²SCAN+rVV10 elastic constants in VASP, 6 runs (99 to 102 atoms): 787 to 1,238 s each on 16 vCPUs (AMD EPYC, Intel Xeon).", "HSE06 levels in VASP, 4 runs (99 to 102 atoms): 152 to 298 s each on 16 vCPUs (AMD EPYC).", "r²SCAN optical spectrum in VASP, 4 runs (99 to 102 atoms): 433 to 935 s each on 16 vCPUs (AMD EPYC, Intel Xeon).", "r²SCAN response to a field in VASP (again, by damped steps, as the Born charges had missed their sum rule) (99 atoms): 2,824 s on 16 vCPUs (AMD EPYC)."]}